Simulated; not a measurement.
{"defect": "P in place of Si", "passivant": "H", "place": "9.3 Å into the Si from interface 1, Si(001) under Si₃N₄", "stack": "Si₃N₄ on Si(001)", "series": ["H beside P on the Si site of Si in a stack of Si₃N₄ on Si(001), by its depth at interface 1, Si(001) under Si₃N₄"], "model": "The clean cell has 253 atoms and is 11.5 × 11.5 Å in the plane. It repeats 19 Å of Si and 10 Å of amorphous Si₃N₄, with no vacuum. In the plane the Si has r²SCAN's lattice constant (a = 5.444 Å). The film is one small network of about 2.9 g/cm³, which stands in for the glass. 12% of its atoms are H, which its band edges and permittivity leave out. The channel's atoms with one, two and three bonds to N number 1, 6 and 2 at interface 1, and 2, 5 and 3 at interface 2. The cell has one twofold N atom and one fourfold N atom. The cell is one of 48 networks that were annealed by switching bonds under a model of springs, with 18 H atoms on chosen sorts of site. The learned potential PET-MAD relaxed the lowest, and r²SCAN chose among eight for a low energy, a clean gap, a small field in the channel and a usual density. The cell was aged until 47 anneals and pushes with PET-MAD proposed nothing that r²SCAN put 0.01 eV lower. r²SCAN then relaxed its atoms and its period. A real interface has many local structures, and this is only one.", "method": "Plane-wave PAW DFT in our DFT code, with waves that fade out about a cutoff of 510 eV and end at 561, the one k-point (¼, ¼, ¼) and 0.01 eV of Gaussian smearing. The meta-GGA r²SCAN and the screened hybrid HSE06 each relaxed all the atoms, at a fixed lattice. The learned potential PET-MAD, which knows no charge, relaxed 46 starts of the bare defect and 84 with the passivant, and proposed their forms. Rough neutral single points, and then the relaxed states' orbitals, suggested which charges could be stable with the Fermi level between about -0.3 and 1.4 eV on HSE06's scale below. No charge past ±4 was tried, nor past ±2 in a cell that differs from the clean one only by an O atom or an added H. r²SCAN relaxed the likeliest forms, and any that were built by rule, with the charge +1, 0 or −1 when bare and +2, +1, 0, −1 or −2 with the passivant. In each charge that the bare defect or the passivated one held, it also relaxed any new form among the lowest two that another learned potential found from those forms and 32 or more distortions. For the bare and the passivated defect that search had two rounds, whose starts and forms are counted together, repeats included. The second had more and other distortions, and handed up to twice as many forms to r²SCAN. HSE06 relaxed the lowest of them, and further starts. Each charge's lowest state was then solved again with a free spin and a search for lower electronic states. A charge counts only if it stays at the defect, and its periodic images are removed by this study's own solution of Komsa and Pasquarello's model for layered dielectrics. The single points are only of the charges that HSE06 holds. So small a cell can't show a shallow level. A layer's band edges are calculated apart, in the same functional on a k-mesh, and lined up by the potential at its inner atoms. They are the bulk material's, and lack a thin layer's confinement, though a monolayer's are those of the lone sheet. A crystal's have r²SCAN's shift from spin–orbit coupling, which nothing else has, and a glass's lie in the tails of its bands. No energy has vibrations or temperature.", "known_errors": "Against 10 measured activation energies of H₂'s reaction with dangling bonds and of the H's loss, with zero-point terms, HSE06 was 0.35 eV off on average (16% of their size). That missed our marks, but beat predicting no change between like cases. The others' mean misses were: HISS 0.36 eV (17%), r²SCAN 0.39 eV (18%). At the Si and Ge of a channel, its barriers counted from H₂ in the gas were on average 0.33 eV too low (21%), and its energies to free an H atom 0.48 eV too high (18%). Some of the measured barriers count from H₂ dissolved in the oxide, which could move that first error by 0.1 eV (6%) either way. Those are all in Si, SiGe, SiC or SiO₂, and no other material's, passivant's or step's energy was checked. r²SCAN's anharmonic X–H stretches were on average 2.6% from 12 measured ones, some of them on free surfaces. That failed our check, as it did no better between like cases than predicting no change. Against 10 measured levels of dangling bonds at Si and SiC under SiO₂, HSE06 was 0.58 eV off on average (28% of the gap). That failed our check, as it did no better between like cases than predicting no change. On Si its +1/0 levels were on average 0.31 eV too low (28%), and its 0/−1 levels 0.13 eV too high (12%). On SiC those of a C adatom over a second-layer C, which may not be the measured centre, were 2.01 eV too high (62%). Against 46 measured levels of main-group defects in bulk crystals, placed in the middle of such stacks' channels, HSE06 gave a value for 43, and was 0.13 eV off on average (7% of the gap). That missed our marks, but beat predicting no change between like cases. Against 24 measured levels of transition metals placed likewise, HSE06 was 0.18 eV off on average (13% of the gap). That passed our check. Against 9 measured levels in insulators, which are less surely assigned, HSE06 gave a value for 7, and was 0.54 eV off on average (8% of the insulator's calculated gap), mostly too low. That missed our marks, but beat predicting no change between like cases. Against 36 measured valence offsets at insulators, HSE06 was 0.73 eV off on average (36% of their size), mostly too low. That missed our marks, but beat predicting no change between like cases. HSE06's isotropic hyperfine couplings were a median of 22% from 9 measured ones. That missed our marks, but beat predicting no change between like cases. This stack's HSE06 barrier for holes from Si into amorphous Si₃N₄, as a mean over its interfaces, is 0.43 eV (23%) under the median of 5 laboratories' measurements. This stack's HSE06 barrier for electrons from the valence edge of Si into amorphous Si₃N₄, as a mean over its interfaces, is 0.20 eV (6%) under one laboratory's measurement. At the nitride's K centre (a dangling bond on Si with three N behind it), HSE06 had the neutral's spin on that Si, as measured, at 6 of 6 sites, and the measured negative U at 2 of 6 sites (with no value at 1). The mean of its two levels was 1.22 eV too low (27% of the gap). This is no independent check. A 4×4 k-mesh moved r²SCAN's formation energies of seven defects by up to 0.03 eV (about 1%) in a stack on Si that is 12 Å wide, and a Si vacancy's by 0.18 eV (about 5%) in one of 11 Å. The search for forms had one round unless the method says two, and it can miss a lower one, above all in a glass. After one round, a harder search put some charge over 0.1 eV lower in r²SCAN in 18 of 70 random defects, by 0.55 eV on average (19% of those formation energies) and up to 1.3. After two, a third round did so in 8 of 50 others, by 0.47 eV on average (23% of those formation energies) and up to 1.0. A state with fewer than two unpaired electrons had our DFT code's light search for lower electronic states, and its standard one lowered none of 180 such states. In 139 defects, VASP's r²SCAN levels on the same structures differed by 0.02 eV on average (0.8% of the first layer's HSE06 gap). In 73 cases drawn at random, a wider search from another seed found a passivated form over 0.1 eV lower in r²SCAN for 21, by up to 3.44 eV (74% of its binding energy). In 69 cases, VASP's r²SCAN binding energy on the same structures differed by 0.03 eV on average (0.5%).", "notes": ["In HSE06's charge +2 and 0 the passivant isn't bonded to P254, as it is in the rest. A level between the two sorts moves the passivant, which may have a barrier.", "The lone interstitial: In HSE06's charge +1 it brings the new bonds Si55–H254 and Si65–H254. In HSE06's charge −1 it brings the new bond Si55–H254.", "Bare: None of the other charges that were tried gave HSE06 a deep level in that range. This cell can't show a shallow level.", "With the passivant: In charge 0 it lies 8.2 Å into the Si from interface 1, Si(001) under Si₃N₄."], "conventions": "Edges, levels and orbitals count from each functional's own valence edge of Si, where that layer comes nearest to the bare defect, though a lone interstitial inside that layer counts from the edge at its own place. A built-in field makes that edge vary with depth, which moves any energy that changes the charge. A binding energy is what it takes to remove the passivant, and a reaction energy is negative where passivation gives energy off. An energy at an edge or at mid-gap has the Fermi level there in Si, and each defect in its lowest held charge. Atoms keep their numbers in the clean stack, added ones follow those, and z runs across the layers. Each near atom is at its periodic image nearest the defect, so a bond may cross the cell's edge. An IAO charge is an atom's charge in our DFT code's intrinsic atomic orbitals.", "band_edges_eV": {"HSE06": {"Si": {"valence": 0.0, "conduction": 1.13}, "amorphous Si₃N₄": {"valence": -1.57, "conduction": 2.87}}, "HISS": {"Si": {"valence": 0.0, "conduction": 1.41}, "amorphous Si₃N₄": {"valence": -1.86, "conduction": 3.42}}, "TASK": {"Si": {"valence": 0.0, "conduction": 1.0}, "amorphous Si₃N₄": {"valence": -1.46, "conduction": 3.05}}, "r²SCAN": {"Si": {"valence": 0.0, "conduction": 0.76}, "amorphous Si₃N₄": {"valence": -1.23, "conduction": 2.32}}, "G₀W₀ from HSE06, in the bulk crystal, on HSE06's scale, with no like correction to the defect's levels": {"known_error": "G₀W₀'s edges aren't shown to be better than the hybrids'. It has no vertex terms or vibrations, its gap of Si is 1.41 eV, or 26% over the 1.12 measured at room temperature, and a start from r²SCAN made seven crystals' gaps 6 to 15% narrower.", "Si": {"valence": -0.55, "conduction": 0.86}}}, "binding_energy_eV": {"against a free H atom": {"with both in charge +1": {"HSE06": 0.77, "HISS": 0.73, "r²SCAN": 0.92}, "at the valence edge": {"HSE06": 1.04, "HISS": 1.17, "r²SCAN": 0.92}, "at mid-gap": {"HSE06": 1.05, "HISS": 0.89, "r²SCAN": 1.18}, "at the conduction edge": {"HSE06": 1.61, "HISS": 1.59, "r²SCAN": 1.56}}, "against interstitial H, as found at one place 8.5 Å into the Si": {"at the valence edge, where HSE06 gives that the charge +1": {"HSE06": -0.49, "r²SCAN": -0.45}, "at mid-gap, where HSE06 gives that the charge +1": {"HSE06": 0.09, "r²SCAN": 0.19}, "at the conduction edge, where HSE06 gives that the charge −1": {"HSE06": 0.68, "r²SCAN": 0.66}}}, "reaction_energy_at_mid-gap_eV": {"exchanging atoms with H₂ molecules": {"HSE06": 1.21, "HISS": 1.37, "r²SCAN": 1.15}}, "effect on the gap of Si": {"bare, it has the charge +1 across the gap, as a fixed charge or an ionised donor; with the passivant, it has a deep level in the gap": ["HSE06", "HISS", "TASK", "r²SCAN"]}, "lowest_held_charges_as_the_Fermi_level_rises_through_that_gap": {"bare": {"HSE06": ["+1"], "HISS": ["+1"], "TASK": ["+1"], "r²SCAN": ["+1"]}, "passivated": {"HSE06": ["+2", "+1", "0"], "HISS": ["+2", "+1", "0"], "TASK": ["+1", "0"], "r²SCAN": ["+1", "0"]}}, "charge_transition_levels_eV": {"bare": "No deep level was found.", "passivated": {"+2/+1": {"HSE06": 0.26, "HISS": 0.44, "TASK": -0.02, "r²SCAN": -0.01}, "+1/0": {"HSE06": 0.29, "HISS": 0.55, "TASK": 0.1, "r²SCAN": 0.12}}}, "agreement_of_the_functionals": {"spread_of_the_binding_energy_at_mid-gap": "0.29 eV, or 28% of HSE06's binding energy", "all_give_the_reaction_with_the_elements_one_sign": true}, "bare_at_mid-gap_in_HSE06": [{"charge": "+1", "net_spin_moment_mu_B": 0, "atoms": [{"atom": "P254", "bonds_angstrom": {"Si46": 2.334, "Si67": 2.342, "Si52": 2.359, "Si65": 2.375}, "bond_angles_degrees": [108.0, 108.2, 108.2, 110.3, 110.7, 111.4], "iao_charge": -0.02}], "new_bonds_angstrom": {"Si46–P254": 2.33, "Si52–P254": 2.36, "Si65–P254": 2.38, "Si67–P254": 2.34}, "largest_move_of_a_host_atom_angstrom": {"within 5 Å": 0.02, "beyond": 0.02}, "included_correction_for_periodic_images_eV": 0.07}], "passivated_in_HSE06": [{"charge": "+2", "net_spin_moment_mu_B": 0, "atoms": [{"atom": "P254", "bonds_angstrom": {"Si46": 2.33, "Si65": 2.33, "Si67": 2.351, "Si52": 2.369}, "bond_angles_degrees": [102.2, 108.8, 109.6, 110.2, 112.5, 113.4], "iao_charge": -0.02}, {"atom": "H255", "bonds_angstrom": {"Si65": 1.578, "Si80": 1.627}, "bond_angles_degrees": [162.2], "iao_charge": -0.13}, {"atom": "Si65", "bonds_angstrom": {"H255": 1.578, "P254": 2.33, "Si56": 2.35, "Si74": 2.361}, "bond_angles_degrees": [96.8, 98.4, 109.2, 113.9, 116.1, 118.1], "iao_charge": 0.31, "iao_charge_in_the_clean_stack": 0.0}, {"atom": "Si80", "bonds_angstrom": {"H255": 1.627, "Si88": 2.31, "Si71": 2.34, "Si89": 2.365}, "bond_angles_degrees": [91.7, 102.6, 107.0, 114.6, 116.5, 119.2], "iao_charge": 0.23, "iao_charge_in_the_clean_stack": 0.0}], "new_bonds_angstrom": {"Si46–P254": 2.33, "Si52–P254": 2.37, "Si65–P254": 2.33, "Si65–H255": 1.58, "Si67–P254": 2.35, "Si80–H255": 1.63}, "broken_bonds_angstrom": {"Si65–Si80": 3.17}, "largest_move_of_a_host_atom_angstrom": {"within 5 Å": 0.42, "beyond": 0.06}, "localised_orbitals": [{"eV": 0.67, "spin": "both", "filling": 0.0, "share_on_the_near_atoms": 0.6, "largest_shares": {"Si80": 0.15, "Si65": 0.14, "H255": 0.08, "P254": 0.03}}], "included_correction_for_periodic_images_eV": 0.28}, {"charge": "+1", "net_spin_moment_mu_B": 1, "atoms": [{"atom": "P254", "bonds_angstrom": {"H255": 1.611, "Si67": 2.281, "Si46": 2.287, "Si52": 2.301}, "bond_angles_degrees": [98.2, 103.5, 103.8, 115.4, 115.8, 116.4], "iao_charge": 0.04}, {"atom": "H255", "bonds_angstrom": {"P254": 1.611, "Si65": 1.687}, "bond_angles_degrees": [174.2], "iao_charge": -0.05}, {"atom": "Si65", "bonds_angstrom": {"H255": 1.687, "Si56": 2.32, "Si80": 2.328, "Si74": 2.339}, "bond_angles_degrees": [99.8, 100.1, 101.5, 115.4, 117.1, 117.7], "iao_charge": 0.04, "iao_charge_in_the_clean_stack": 0.0}], "new_bonds_angstrom": {"Si46–P254": 2.29, "Si52–P254": 2.3, "Si65–H255": 1.69, "Si67–P254": 2.28, "P254–H255": 1.61}, "largest_move_of_a_host_atom_angstrom": {"within 5 Å": 0.44, "beyond": 0.1}, "hirshfeld_spins": {"P254": 0.28, "Si65": 0.26, "H255": 0.05}, "hyperfine_couplings_MHz": [{"atom": "P254", "isotope": "P-31", "isotropic": 438.3, "principal_values": [311.3, 314.5, 689.0]}, {"atom": "Si65", "isotope": "Si-29", "isotropic": -112.7, "principal_values": [-202.5, -68.2, -67.4]}, {"atom": "H255", "isotope": "H-1", "isotropic": -33.9, "principal_values": [-56.2, -56.2, 10.6]}, {"atom": "Si57", "isotope": "Si-29", "isotropic": -27.2, "principal_values": [-31.2, -26.4, -23.9]}], "localised_orbitals": [{"eV": -0.29, "spin": "up", "filling": 1.0, "share_on_the_near_atoms": 0.71, "largest_shares": {"P254": 0.19, "Si65": 0.16, "H255": 0.12, "Si57": 0.03}}, {"eV": 0.69, "spin": "down", "filling": 0.0, "share_on_the_near_atoms": 0.7, "largest_shares": {"P254": 0.18, "Si65": 0.16, "H255": 0.11, "Si57": 0.03}}], "included_correction_for_periodic_images_eV": 0.07}, {"charge": "0", "net_spin_moment_mu_B": 0, "atoms": [{"atom": "P254", "bonds_angstrom": {"Si46": 2.301, "Si52": 2.316, "Si67": 2.332, "Si65": 2.422}, "bond_angles_degrees": [99.3, 109.1, 109.7, 110.9, 112.7, 114.4], "iao_charge": -0.07}, {"atom": "H255", "bonds_angstrom": {"Si65": 1.605}, "iao_charge": -0.22}], "new_bonds_angstrom": {"Si46–P254": 2.3, "Si52–P254": 2.32, "Si65–P254": 2.42, "Si65–H255": 1.6, "Si67–P254": 2.33}, "largest_move_of_a_host_atom_angstrom": {"within 5 Å": 0.34, "beyond": 0.07}, "included_correction_for_periodic_images_eV": 0.0, "near_atoms_angstrom": {"P254": [-0.02, 0.16, -1.25], "H255": [0.02, -0.16, 1.25], "Si65": [0.01, -1.56, 0.46], "Si67": [-0.01, 2.05, 0.11], "Si81": [-1.93, 1.97, 1.47], "Si46": [1.88, 0.16, -2.54], "Si76": [1.93, 2.05, 1.46], "Si52": [-1.92, 0.15, -2.57], "Si80": [-1.97, -1.92, 1.68], "Si74": [2.01, -1.88, 1.7], "Si82": [1.91, 0.17, 2.85], "Si88": [-1.94, 0.07, 2.89], "Si56": [-0.01, -3.55, -1.06], "Si60": [-3.82, 0.08, -1.12], "Si91": [-0.01, 0.11, 4.22], "Si38": [1.84, -1.8, -3.86], "Si44": [-1.9, -1.79, -3.92], "Si40": [1.84, 2.15, -3.8], "Si45": [-1.91, 2.12, -3.89]}}], "hydrogen's_vibrations_in_r²SCAN": {"charge": "0", "stretches_with_only_that_bond's_atoms_moving_per_cm": [{"bond": "Si65–H255", "length_angstrom": 1.593, "with_H": {"harmonic": 1484, "anharmonic_fundamental": 1351}, "with_D": {"harmonic": 1068, "anharmonic_fundamental": 997}}], "harmonic_modes_of_its_H_with_all_other_atoms_held_per_cm": [731, 926, 1464], "their_zero_point_energy_eV": {"H": 0.193, "D": 0.137}}, "higher_forms_with_the_passivant": {"charge +2": {"r²SCAN": [{"eV_higher": 0.08, "net_spin_moment_mu_B": 0, "new_bonds_angstrom": {"Si46–P254": 2.33, "Si52–P254": 2.37, "Si65–P254": 2.39, "Si67–P254": 2.32, "Si67–H255": 1.57, "Si81–H255": 1.61}, "broken_bonds_angstrom": {"Si67–Si81": 3.07}}, {"eV_higher": 0.35, "net_spin_moment_mu_B": 0, "new_bonds_angstrom": {"Si46–P254": 2.31, "Si52–P254": 2.33, "Si65–H255": 1.84, "Si67–P254": 2.31, "P254–H255": 1.49}}, {"eV_higher": 0.41, "net_spin_moment_mu_B": 0, "new_bonds_angstrom": {"Si46–P254": 2.31, "Si65–P254": 2.35, "Si67–P254": 2.33, "P254–H255": 1.47}}, {"eV_higher": 0.49, "net_spin_moment_mu_B": 0, "new_bonds_angstrom": {"Si46–P254": 2.32, "Si52–P254": 2.34, "Si65–P254": 2.34, "Si67–H255": 1.8, "P254–H255": 1.47}}]}, "charge +1": {"HSE06": [{"eV_higher": 0.33, "net_spin_moment_mu_B": 1, "new_bonds_angstrom": {"Si46–P254": 2.31, "Si52–P254": 2.36, "Si65–P254": 2.3, "Si65–H255": 1.76, "Si67–P254": 2.34, "Si80–H255": 1.57}, "broken_bonds_angstrom": {"Si65–Si80": 3.32}}], "r²SCAN": [{"eV_higher": 0.1, "net_spin_moment_mu_B": 1, "new_bonds_angstrom": {"Si46–P254": 2.28, "Si52–H255": 1.65, "Si65–P254": 2.31, "Si67–P254": 2.3, "P254–H255": 1.63}}, {"eV_higher": 0.23, "net_spin_moment_mu_B": 1, "new_bonds_angstrom": {"Si46–P254": 2.29, "Si52–P254": 2.31, "Si65–P254": 2.3, "Si67–H255": 1.63, "P254–H255": 1.63}}, {"eV_higher": 0.32, "net_spin_moment_mu_B": 1, "new_bonds_angstrom": {"Si46–P254": 2.31, "Si52–P254": 2.37, "Si65–P254": 2.29, "Si65–H255": 1.71, "Si67–P254": 2.35, "Si80–H255": 1.59}, "broken_bonds_angstrom": {"Si65–Si80": 3.29}}, {"eV_higher": 0.4, "net_spin_moment_mu_B": 1, "new_bonds_angstrom": {"Si46–P254": 2.32, "Si52–P254": 2.36, "Si52–H255": 1.6, "Si65–P254": 2.37, "Si67–P254": 2.33}}, {"eV_higher": 0.43, "net_spin_moment_mu_B": 1, "new_bonds_angstrom": {"Si46–P254": 2.33, "Si52–P254": 2.37, "Si65–P254": 2.38, "Si67–P254": 2.35, "Si81–H255": 1.62}}, {"eV_higher": 0.49, "net_spin_moment_mu_B": 1, "new_bonds_angstrom": {"Si52–P254": 2.36, "Si65–P254": 2.38, "Si67–P254": 2.35, "P254–H255": 1.47}}]}, "charge 0": {"HSE06": [{"eV_higher": 0.07, "net_spin_moment_mu_B": 0, "new_bonds_angstrom": {"Si46–P254": 2.26, "Si52–H255": 1.48, "Si65–P254": 2.27, "Si67–P254": 2.27}}], "r²SCAN": [{"eV_higher": 0.06, "net_spin_moment_mu_B": 0, "new_bonds_angstrom": {"Si46–P254": 2.3, "Si52–P254": 2.34, "Si65–P254": 2.39, "Si65–H255": 1.62, "Si67–P254": 2.3}}, {"eV_higher": 0.09, "net_spin_moment_mu_B": 0, "new_bonds_angstrom": {"Si46–P254": 2.3, "Si52–P254": 2.36, "Si52–H255": 1.63, "Si65–P254": 2.36, "Si67–P254": 2.31}}, {"eV_higher": 0.19, "net_spin_moment_mu_B": 0, "new_bonds_angstrom": {"Si46–P254": 2.31, "Si52–P254": 2.32, "Si65–P254": 2.36, "Si67–P254": 2.34, "Si67–H255": 1.66}}, {"eV_higher": 0.25, "net_spin_moment_mu_B": 0, "new_bonds_angstrom": {"Si46–P254": 2.57, "Si52–P254": 2.33, "Si65–P254": 2.34, "Si67–P254": 2.32, "P254–H255": 1.55}}, {"eV_higher": 0.3, "net_spin_moment_mu_B": 0, "new_bonds_angstrom": {"Si46–P254": 2.26, "Si52–P254": 2.27, "Si65–P254": 2.28, "Si67–H255": 1.48}}]}}, "charges_tried_and_not_held_with_the_passivant": {"r²SCAN": {"−1": "an electron lay in the stack's own empty states, wholly or in part", "−2": "an electron lay in the stack's own empty states, wholly or in part"}}, "run_times": ["r²SCAN relaxation in our DFT code, 24 runs (253 to 254 atoms): 48 to 325 s each on 16 vCPUs (AMD EPYC, Intel Xeon).", "search of the defect's forms with the learned potential PET-MAD, 6 runs (253 to 254 atoms): 211 to 618 s each on 16 vCPUs (AMD EPYC, Intel Xeon).", "r²SCAN single point with a search for lower states in our DFT code, 4 runs (253 to 254 atoms): 81 to 164 s each on 16 vCPUs (AMD EPYC).", "r²SCAN rough single points on the proposed forms in our DFT code, 14 runs (253 to 254 atoms): 26 to 207 s each on 16 vCPUs (AMD EPYC, AMD EPYC 9755, Intel Xeon, Intel Xeon Platinum 8488C).", "r²SCAN relaxation in our DFT code, 46 runs (253 to 254 atoms): 10 to 30 s each on one H100.", "relaxations with a learned potential, and not DFT, 14 runs (253 to 254 atoms): 4 to 12 s each on one shared H100.", "r²SCAN single point with a search for lower states in our DFT code, 4 runs (253 to 254 atoms): 11 to 22 s each on one H100.", "HSE06 relaxation in our DFT code (253 atoms): 280 s on 16 vCPUs (AMD EPYC).", "HSE06 single point with a search for lower states in our DFT code (253 atoms): 389 s on 32 vCPUs (AMD EPYC).", "HSE06 relaxation in our DFT code, 11 runs (253 to 254 atoms): 14 to 34 s each on one H100.", "HSE06 single point with a search for lower states in our DFT code, 5 runs (253 to 254 atoms): 29 to 37 s each on one H100.", "HISS single point with a search for lower states in our DFT code, 4 runs (253 to 254 atoms): 44 to 66 s each on one H100.", "HISS single point with a search for lower states in our DFT code (253 atoms): 376 s on 32 vCPUs (AMD EPYC).", "TASK single point with a search for lower states in our DFT code, 4 runs (253 to 254 atoms): 10 to 13 s each on one H100.", "TASK single point with a search for lower states in our DFT code (253 atoms): 80 s on 16 vCPUs (AMD EPYC).", "r²SCAN displacements of hydrogen in our DFT code (254 atoms): 508 s on 16 vCPUs (Intel Xeon 6975P-C).", "HSE06 relaxation in our DFT code (254 atoms): 26 s on one H200.", "HSE06 single point with a search for lower states in our DFT code, 2 runs (254 atoms): 33 s each on one H200."]}